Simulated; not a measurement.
{"formula": "SbSe2", "space_group": "C2/m", "property": "point defect", "of": {"defect": "S on Se's site", "site": ["Se", "4i", 0.3463, 0, 0.3961]}, "method": {"name": "r²SCAN+rVV10 supercell at one k-point, searched from several starting structures in PBEsol, corrected for its size, and set against HSE06's band edges", "program": "VASP 6.6.1, with our DFT code for the band edges and the permittivity, and pydefect 0.10.1 for the correction"}, "notes": ["Charges from +2 to −2 were calculated, in a supercell of 48 atoms whose images lie 11.3 Å apart. There, at one mean-value k-point, away from Γ, VASP relaxed 16 defect structures with PBEsol, and then, with r²SCAN+rVV10, the best at each charge that the defect held. A relaxation stops, often at its first step in the second functional, once it is predicted to gain under 4 meV more in the first or 8 meV in the second, and that gain is counted. One that runs out of steps may have up to 50 meV left. The size correction (after Kumagai and Oba) uses a static permittivity of 9 to over 200 by axis. Of two sites it is on the one that is lowest at a charge of 0, by 0.08 eV in PBEsol. Its other charges were started only there, and on another site its levels may differ.", "An electron that might trap itself beside it wasn't sought. Only the nearest neighbours are listed, so longer bonds may be left out.", "The remaining notes are on the crystal's structure and ground state.", "Without spin–orbit coupling, a narrow gap in r²SCAN+rVV10 of a compound of Sb, Te, Hg or Tl can be too wide as well as too narrow."], "caution": "The crystal's structure or ground state is in some doubt; see the notes after the results.", "structure": {"cell": {"a": 11.287, "b": 4.031, "c": 7.951, "beta": 109.73}, "sites": [["Sb", "4i", 0.1056, 0, 0.3264], ["Se", "4i", 0.3463, 0, 0.3961], ["Se", "4i", 0.389, 0, 0.927]], "relaxed_in": "r²SCAN+rVV10", "starting_structure": "a calculated one from the Alexandria database"}, "values": {"host_band_gap_eV": 1.21, "stable_charges": [0], "transition_levels": [], "formation_energy_with_fermi_level_at_valence_band_top_eV": {"0": 0.01}, "formation_energy_with_fermi_level_in_mid_gap_eV": 0.01, "growth_for_these_energies": {"favours_the_defect": "most", "chemical_potentials_from_elements_at_0_K_eV": {"S": -0.05, "Se": 0.0}, "in_equilibrium_with": ["the phases into which the crystal would decompose, in its place", "solid Sb₂Se₃ from the Materials Project", "solid Sb₂S₃ from the Materials Project"]}}, "ground_state": {"method": "r²SCAN+rVV10", "program": "our DFT code", "energy_above_hull_meV_per_atom": 10, "magnetic_order": "none"}, "notes_on_the_results": {"notes": ["Aligned by the mean electrostatic potential, HSE06's valence-band top lies 0.18 eV below r²SCAN+rVV10's, and its conduction-band bottom 0.14 eV above r²SCAN+rVV10's, whose gap is 0.89 eV with the supercell's settings. These values leave out spin–orbit coupling, which narrows the ground state's gap by 0.07 eV. Unless it is said below, a deep level stays put while those edges move, so its depth changes by that edge's shift.", "The defect is neutral at every Fermi level, with no level in the gap.", "At a charge of 0, it has 3 Sb at 2.46 to 2.79 Å, where Se had 3 Sb at 2.58 to 2.90 Å.", "These energies put the crystal 9 meV per atom above its competing phases of other formulas, which is within the functional's error, so it is taken as level with them, which narrows the chemical potentials' range or fixes them.", "The remaining notes are on the crystal's structure and ground state.", "The crystal lies 10 meV per atom above another structure of this formula, one built by analogy with a form of BiSe₂, in space group C2/m too but with its atoms arranged differently."], "on_the_method": {"known_error": "This sort of defect wasn't checked systematically, but donors' levels deeper than 0.1 eV were 0.4 eV from measured ones on average, and anion vacancies' 0.6 eV; formation energies were 0.5 eV off for Schottky and Frenkel pairs, nearly all in halides, and a like calculation of neutral oxygen vacancies was 0.8 eV off."}}, "run_times": {"this_property": ["Our DFT code, r²SCAN single point, 2 runs (6 atoms): 6 s (60 k-points) and 11 s (240 k-points) on 4 vCPUs (AMD EPYC).", "Our DFT code, r²SCAN single point with band energies, 5 runs (6 atoms, 60 k-points): from 6 s (bands at 11 k-points) to 11 s (bands at 114 k-points) on 4 vCPUs (AMD EPYC), summing to 42 s.", "Our DFT code, HSE06 single point with band energies (6 atoms, 108 k-points, bands at 7 k-points): 2.0 min on 16 vCPUs (AMD EPYC).", "Our DFT code, r²SCAN single point with band energies (6 atoms, 144 k-points, bands at 4 k-points): 7 s on 4 vCPUs (AMD EPYC).", "Our DFT code, r²SCAN DFPT Γ-point phonons, permittivity and Born charges with their ground state (6 atoms, 144 k-points, 450-point k-mesh for the density and further k-points of its own for the field's response): 95 s on 16 vCPUs (AMD EPYC).", "Our DFT code, r²SCAN DFPT Γ-point phonons with their ground state (6 atoms, 576 k-points): 47 s on 16 vCPUs (AMD EPYC).", "pydefect, finite-size charge corrections, 12 runs: 3 to 4 s each on 4 vCPUs (AMD EPYC), summing to 37 s.", "Its runs, timed or not, include those on the perfect crystal, and any on an element, but not those behind its hull of competing phases."]}}